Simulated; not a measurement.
{"formula": "GaCl", "space_group": "C2/m", "property": "refractive index and optical absorption", "method": {"name": "r²SCAN+rVV10 by independent particles, moved to HSE06's gap, without excitons, local fields, phonons or spin–orbit coupling", "program": "dft", "known_error": "In our tests on 54 crystals with direct gaps over 1.2 eV, it missed the refractive index measured below the gap by 3% on average, while Abbe numbers were about a quarter too high, and absorption near the edge was often only half the measured."}, "notes": ["Local fields would lower the index and the absorption most for light polarised perpendicular to its layers. In our tests on four layered semiconductors, that index less the one within the layers was 0.2 to 0.6 too high, so a large birefringence may be half the real one, and a small one many times too small or of the wrong sign.", "The onsets share the error of HSE06's gap. In our tests on 31 oxides and halides of Zn, Cd, Ga, In, Ge, Sn or Sb, HSE06's gap was nearly always narrower than the measured one, by 0.55 eV on average.", "Coordinates of k are in the reciprocal axes of the conventional cell."], "caution": "The crystal's structure or ground state is in some doubt; see the notes after the results.", "values": {"refractive_index_at_long_wavelengths": 2.49, "electronic_permittivity": 6.63, "refractive_index_at_589_nm": 2.39, "refractive_index_at_589_nm_by_polarisation": {"along b": 2.98, "nearly perpendicular to the ab plane": 2.04, "at 9° from a": 2.15}, "birefringence_at_long_wavelengths": 1.436, "birefringence_at_589_nm": 0.944, "abbe_number": null, "onset_of_direct_absorption_at_1_per_μm_eV": 1.33, "onset_above_band_gap_eV": 0.07, "onset_of_direct_absorption_at_10_per_μm_eV": 1.59, "direct_absorption_at_589_nm_per_μm": 17, "efficiency_of_an_ideal_solar_cell_0.5_μm_thick_by_direct_absorption_percent": 31.0}, "structure": {"cell": {"a": 8.756, "b": 4.603, "c": 5.897, "beta": 116.55}, "sites": [["Ga", "4i", 0.1994, 0, -0.0017], ["Cl", "4i", 0.0945, 0, 0.3126]], "relaxed_in": "r²SCAN+rVV10", "starting_structure": "a calculated one from the Alexandria database"}, "ground_state": {"method": "r²SCAN+rVV10", "program": "dft", "energy_above_hull_meV_per_atom": 44, "magnetic_order": "none"}, "notes_on_the_results": {"notes": ["Every transition is moved up by 0.51 eV, which makes the least direct gap 1.33 eV, as in HSE06. The band gap in HSE06 is 1.26 eV, and without phonons nothing is absorbed between the two.", "The transition across r²SCAN+rVV10's least direct gap, at the zone-boundary point k = (1, 0, 0), is allowed: its Kane energy 2|p|²/m is 6.11 eV, as a mean over polarisations.", "Some polarisation reaches 1 per μm at 1.33 eV, and at 4.83 eV all of them do, a spread of 3.49 eV. The first polarisation lies along b and the last nearly perpendicular to the ab plane, 90° apart.", "Up to 8 eV, the mean ε₂, smoothed by 0.1 eV, has peaks of 7.0 at 1.7 eV, 4.3 at 3.0 eV and 8.4 at 7.2 eV.", "Light of 589 nm lies above the direct gap, so the index there is the real part of a complex one, which we haven't tested and which can change fast with the wavelength. The mean index doesn't rise from 656 nm to 486, where it is 2.54 and 2.18, so it has no Abbe number.", "The mean indices, the absorption, its onsets and the efficiency are from n and k averaged over the three principal polarisations, whose permittivities are the eigenvalues of the complex tensor. The electronic permittivity is the mean of those eigenvalues in the static limit, and so needn't be the mean index squared. At 589 nm the three polarisations have indices of 2.04, 2.15 and 2.98, and coefficients 4πk/λ of 0.06, 0.38 and 51 per μm. The onsets that are given for single polarisations are for linear ones, which needn't be these. Where the polarisations differ much, a real film or powder can be far from their mean, depending on its grains' size and orientation.", "Sunlight (AM1.5G) offers 37.2 mA/cm² above the band gap of 1.26 eV, of which a film 500 nm thick on a mirror, with no reflection at its front, absorbs 35.0 by direct transitions. With only the radiative loss of a perfect absorber with that gap, a film's efficiency would be 31.0%.", "The remaining notes are on the crystal's structure and ground state.", "Learned potentials relaxed some other structures of this formula and put them higher, and DFT didn't calculate them, so one may still be lower.", "At its size, the gap in r²SCAN+rVV10 is typically 20 to 40% too narrow, by our tests, and can be under half the real one."]}, "run_times": {"this_property": ["HSE06 single point with band energies (4 atoms, 144 k-points, bands at 2 k-points): 24 s on 16 vCPUs (Intel Xeon).", "r²SCAN+rVV10 single point with independent-particle optics (4 atoms, 300 k-points, 40 bands, k·p interpolation between the k-points): 38 s on 4 vCPUs (Intel Xeon).", "r²SCAN+rVV10 single point with independent-particle optics (4 atoms, 300 k-points, 1 k-point for the optics, 7 empty bands): 23 s on 4 vCPUs (Intel Xeon).", "Together these used 10 vCPU-minutes."]}}